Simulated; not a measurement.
{"title": "First ligand exchange, on hydroxylated monoclinic HfO₂(-111), with 2.3 terminal OH and 2.3 bridging OH per nm²: V(NMe₂)₄ binds at O–H and loses NMe₂ as HNMe₂", "sort": "first ligand exchange", "process": "Steps of this sort occur in a precursor's half-cycle of atomic layer deposition. These molecules and this surface are one of many combinations that were calculated for comparison, and need not be a working process.", "equation": "O–H* + V(NMe₂)₄ → O–V(NMe₂)₃* + HNMe₂", "notation": "A star marks what is bound to the surface. NMe₂ is dimethylamido.", "surface": "hydroxylated monoclinic HfO₂(-111), with 2.3 terminal OH and 2.3 bridging OH per nm²", "molecules": ["V(NMe₂)₄, tetrakis(dimethylamido)vanadium", "HNMe₂, dimethylamine"], "series": [{"series": "on several surfaces: V(NMe₂)₄ binds at X–H and loses NMe₂ as HNMe₂", "what_changes": "the surface", "here": "hydroxylated monoclinic HfO₂(-111), with 2.3 terminal OH and 2.3 bridging OH per nm²"}, {"series": "on hydroxylated monoclinic HfO₂(-111), with 2.3 terminal OH and 2.3 bridging OH per nm²: M(NMe₂)₄ binds at O–H and loses NMe₂ as HNMe₂", "what_changes": "the central atom M", "here": "V"}, {"series": "on hydroxylated monoclinic HfO₂(-111), with 2.3 terminal OH and 2.3 bridging OH per nm²: VL₄ binds at O–H and loses L as HL", "what_changes": "the ligand L", "here": "NMe₂"}], "method": {"slab": "The slab was cut from the bulk crystal, with 3 trilayers, of which the lowest is held. Water was split on it, at places that were sought with the learned potential PET-MAD and ranked in r²SCAN+rVV10. Its back has the same ending, which is held too. The cell has r²SCAN+rVV10's own lattice constants. A terminal OH can lean over to bridge two Hf at almost no change of energy, so an adsorbate can move it. On the like face of ZrO₂ every OH is bridging. For this record DFT relaxed all but the 45 held atoms of the slab's 126 (Hf₃₆H₁₂O₇₈), in a periodic cell of 11.87 by 12.09 Å at 114° (1.31 nm²) that is 30 Å high.", "dft": "Plane-wave PAW DFT in our DFT code, with a cutoff of 540 eV (around which the plane waves fade out), the Γ point alone, Gaussian smearing of 0.01 eV and a dipole correction. Each gas is one molecule in a box, at the same cutoff. Structures were converged on r²SCAN+rVV10's own forces, to 0.03 eV/Å unless a doubt says otherwise, by our optimiser, in which a learned potential only chooses the next point. Each energy is then a single point with a search for lower electronic states, magnetic ones included. The values in HSE06-D3(BJ), rev-vdW-DF2, RPBE and ωB97M-V are such single points on r²SCAN+rVV10's structures, and not those methods' own minima or saddles. RPBE has no dispersion term, so can put a state that dispersion binds, as it does a large adsorbed molecule, far too high.", "search": "Paths were searched with the potential PET-MAD (PET-MAD-S 1.6, learned from r²SCAN without spin), with D3(BJ) added. From 26 choices of reacting atoms it relaxed 208 poses with the bonds half made, tried to climb from 32 of them to saddles, and drove the bonds from 20 other starts, and found 43 paths, repeats included. The choices were of these sorts: at an OH bonded to one Hf, with that group's own hydrogen; at an OH bonded to two Hf, with that group's own hydrogen; at an OH bonded to two Hf, with the proton of a neighbour, an OH bonded to one Hf; at an OH bonded to one Hf, with the proton of a neighbour, an OH bonded to two Hf; at an O atom bonded to three Hf, with the proton of a neighbour, an OH bonded to two Hf; at an O atom bonded to three Hf, with the proton of a neighbour, an OH bonded to one Hf; at an OH bonded to one Hf, with that group's own hydrogen, from a start that also touches an O atom bonded to three Hf; at an OH bonded to two Hf, with that group's own hydrogen, from a start that also touches an OH bonded to one Hf; and 2 more. A second learned potential made 192 further searches for saddles and relaxed 200 poses of the adsorbed gas. 5 of the lowest paths were then tried in DFT. The record gives one that runs downhill from the gas if there is one, and otherwise the lowest, preferring those without side reactions. Each saddle has a negative curvature in DFT, and was followed down on both sides. A lower path, or another reaction altogether, may exist. Any barrier between the gas and the path's start wasn't searched for in DFT.", "zero_point_terms": "They are harmonic, from the vibrations of 17 atoms at and around the reacting bonds, with all the others held. Each is for r²SCAN+rVV10's own states, and needn't suit a method whose value is between others. None is given for a value whose free molecule isn't wholly among those atoms.", "warnings": "The optimiser's points go through the program's interface for dynamics, which can warn of a trajectory's energy whenever the search jumps to an unrelated structure. A real change of electronic state at a given structure shows against its single point, and is then listed as a doubt."}, "known_errors": ["This sort of step missed our check against measurements. Against 4 measured apparent activation energies, of silanes with silica's OH and of water with Al–CH₃, with zero-point terms added, r²SCAN+rVV10 was off by 0.27 eV on average (31% of their mean size), and too low in 2. On the same structures the error was 0.26 eV (30%) in HSE06-D3(BJ), 0.28 eV (33%) in rev-vdW-DF2, 0.48 eV (56%) in RPBE. Of 5 differences over 0.3 eV between those cases, r²SCAN+rVV10 had the right sign in 3, and was off by 0.45 eV (55%) on average. One reference was measured in supercritical CO₂, and one is our slope through two measured rates. No barrier of a metal precursor, or on a nitride, was checked. As a rough test of energies, one molecule's ligand exchanges in r²SCAN+rVV10 released this share of a whole cycle's measured heat, which includes the film's condensation: 72% for Al₂O₃.", "In 97 random steps of this kind, searched with one potential, a second search with twice the tries found a path more than 0.1 eV lower, or one with no barrier, in 16, where barriers averaged 0.9 eV. Three slower ones hadn't ended, and neither search can find a mechanism that wasn't among its routes.", "On our structures, mostly of non-metals, VASP's single points repeated 133 of r²SCAN+rVV10's barriers to 0.008 eV on average (1% of their mean size), and 159 reaction energies to 0.012 eV (1%). A finer k-mesh moved such values by under 0.01 eV on average (under 1%), and by 0.17 eV at most.", "Energies are electronic ones, extrapolated to no smearing, with no zero-point, thermal or entropy terms and no spin–orbit coupling. They hold for this slab and coverage, and the slab's size wasn't varied for this case."], "doubts": ["Some of these results are doubtful; see the notes after them."], "reacting_bonds": {"site_and_mechanism": "at an OH bonded to two Hf, with that group's own hydrogen", "bonds_to_form": ["H118–N138", "V127–O115"], "bonds_to_break": ["O115–H118"], "bonds_free_to_break_or_stay": ["V127–N138"]}, "outcome": "One saddle was found on the path. The path's largest rise is from the path's end to the products apart.", "values": [{"quantity": "barrier", "definition": "The energy of the saddle less that of the path's start.", "eV": {"r²SCAN+rVV10": 0.3, "HSE06-D3(BJ)": 0.33, "rev-vdW-DF2": 0.27, "RPBE": 0.39, "ωB97M-V": 0.38}, "agreement": "The slab's 4 methods with dispersion span 0.11 eV, or 37% of r²SCAN+rVV10's value.", "zero_point_term_to_add_eV": {"r²SCAN+rVV10": -0.08}}, {"quantity": "saddle's energy from the gas", "definition": "The energy of the saddle less that of the reactants apart. It's negative where the saddle lies below the gas's level.", "eV": {"r²SCAN+rVV10": -1.18, "HSE06-D3(BJ)": -1.22, "rev-vdW-DF2": -0.81, "RPBE": 1.47, "ωB97M-V": -1.11}, "agreement": "The slab's 4 methods with dispersion agree on the sign, and span 0.41 eV, or 35% of r²SCAN+rVV10's value. RPBE, without dispersion, has the opposite sign to r²SCAN+rVV10."}, {"quantity": "reverse barrier", "definition": "The energy of the saddle less that of the path's end.", "eV": {"r²SCAN+rVV10": 0.97, "HSE06-D3(BJ)": 1.02, "rev-vdW-DF2": 0.87, "RPBE": 0.58, "ωB97M-V": 1.11}, "agreement": "The slab's 4 methods with dispersion span 0.24 eV, or 25% of r²SCAN+rVV10's value.", "zero_point_term_to_add_eV": {"r²SCAN+rVV10": -0.16}}, {"quantity": "largest rise", "definition": "Each method's own largest rise from one state to a later one, between the reactants and the products, among the states that it calculated. In r²SCAN+rVV10 it's from the path's end to the products apart.", "eV": {"r²SCAN+rVV10": 0.65, "HSE06-D3(BJ)": 0.53, "rev-vdW-DF2": 0.48, "RPBE": 1.47, "ωB97M-V": 0.67}, "agreement": "The slab's 4 methods with dispersion span 0.19 eV, or 29% of r²SCAN+rVV10's value.", "zero_point_term_to_add_eV": {"r²SCAN+rVV10": -0.09}}, {"quantity": "adsorption energy", "definition": "The energy of the path's start less that of the reactants apart. It's negative where the gas binds, before it reacts. Only places near the reacting sites were searched.", "eV": {"r²SCAN+rVV10": -1.48, "HSE06-D3(BJ)": -1.55, "rev-vdW-DF2": -1.08, "RPBE": 1.08, "ωB97M-V": -1.48}, "agreement": "The slab's 4 methods with dispersion agree on the sign, and span 0.47 eV, or 32% of r²SCAN+rVV10's value. RPBE, without dispersion, has the opposite sign to r²SCAN+rVV10."}, {"quantity": "reaction energy", "definition": "The energy of the products apart less that of the reactants apart. It's negative where the step releases energy. The surface after was relaxed from this path's end, and may not be in its lowest form.", "eV": {"r²SCAN+rVV10": -1.49, "HSE06-D3(BJ)": -1.71, "rev-vdW-DF2": -1.19, "RPBE": 0.22, "ωB97M-V": -1.55}, "agreement": "The slab's 4 methods with dispersion agree on the sign, and span 0.52 eV, or 35% of r²SCAN+rVV10's value. RPBE, without dispersion, has the opposite sign to r²SCAN+rVV10."}, {"quantity": "reaction energy to the lowest product found", "definition": "The same equation's energy, to the lowest product of a separate search over sites and conformers, which a learned potential proposed and DFT relaxed. No path to that product was calculated. This case's series take this value. Its route or site, before it relaxed: at an OH bonded to one Hf, with that group's own hydrogen. In it O121 is bonded to V127 and Hf97; V127 is bonded to O121, N138, N156, N147 and O109.", "eV": {"r²SCAN+rVV10": -2.66, "HSE06-D3(BJ)": -2.8, "rev-vdW-DF2": -2.19, "RPBE": -0.22, "ωB97M-V": -2.8}, "agreement": "The slab's 4 methods with dispersion agree on the sign, and span 0.61 eV, or 23% of r²SCAN+rVV10's value. RPBE, without dispersion, has the same sign as r²SCAN+rVV10."}, {"quantity": "reaction energy before anything leaves", "definition": "The energy of the path's end less that of the reactants apart.", "eV": {"r²SCAN+rVV10": -2.14, "HSE06-D3(BJ)": -2.23, "rev-vdW-DF2": -1.67, "RPBE": 0.9, "ωB97M-V": -2.22}, "agreement": "The slab's 4 methods with dispersion agree on the sign, and span 0.56 eV, or 26% of r²SCAN+rVV10's value. RPBE, without dispersion, has the opposite sign to r²SCAN+rVV10."}, {"quantity": "desorption energy of what leaves", "definition": "The energy of the products apart less that of the path's end. It includes the surface's relaxation afterwards, and no barrier to it was searched for.", "eV": {"r²SCAN+rVV10": 0.65, "HSE06-D3(BJ)": 0.53, "rev-vdW-DF2": 0.48, "RPBE": -0.68, "ωB97M-V": 0.67}, "agreement": "The slab's 4 methods with dispersion agree on the sign, and span 0.19 eV, or 29% of r²SCAN+rVV10's value. RPBE, without dispersion, has the opposite sign to r²SCAN+rVV10.", "zero_point_term_to_add_eV": {"r²SCAN+rVV10": -0.09}}], "rate_constants": {"about": "log₁₀ of rates in s⁻¹ over one saddle at one site, by harmonic transition-state theory. Each takes its method's energies, and r²SCAN+rVV10's quantum vibrations of the atoms that the zero-point terms cover, with those under 50 cm⁻¹ raised to that. The spread is that of the methods with dispersion. It isn't the whole error, since tunnelling, other paths, anharmonic motion and the other atoms' entropy are left out. None is given where a barrier is too low for the theory, or from a molecule that the method binds by under 3kT. They haven't been checked against measurements, and aren't rates of growth or etching.", "tables": [{"of": "From the path's start over the saddle. The molecule can desorb instead, so this doesn't rank gases by how readily they react. Another stretch of the step rises by more than this barrier, so the whole step can be slower.", "rates": [{"celsius": 100, "log10_per_second": {"r²SCAN+rVV10": 9.6, "HSE06-D3(BJ)": 9.2, "rev-vdW-DF2": 10.0, "RPBE": null, "ωB97M-V": 8.6}, "spread_in_decades": 1.4}, {"celsius": 200, "log10_per_second": {"r²SCAN+rVV10": 10.3, "HSE06-D3(BJ)": 9.9, "rev-vdW-DF2": 10.6, "RPBE": null, "ωB97M-V": 9.4}, "spread_in_decades": 1.2}, {"celsius": 300, "log10_per_second": {"r²SCAN+rVV10": 10.7, "HSE06-D3(BJ)": 10.4, "rev-vdW-DF2": 10.9, "RPBE": null, "ωB97M-V": 10.0}, "spread_in_decades": 0.9}, {"celsius": 400, "log10_per_second": {"r²SCAN+rVV10": 11.0, "HSE06-D3(BJ)": 10.7, "rev-vdW-DF2": 11.2, "RPBE": null, "ωB97M-V": 10.4}, "spread_in_decades": 0.8}]}, {"of": "Backwards from the path's end over the saddle. The molecule can desorb instead, so this doesn't rank gases by how readily they react.", "rates": [{"celsius": 100, "log10_per_second": {"r²SCAN+rVV10": 1.8, "HSE06-D3(BJ)": 1.2, "rev-vdW-DF2": 3.2, "RPBE": null, "ωB97M-V": -0.2}, "spread_in_decades": 3.4}, {"celsius": 200, "log10_per_second": {"r²SCAN+rVV10": 4.2, "HSE06-D3(BJ)": 3.7, "rev-vdW-DF2": 5.3, "RPBE": null, "ωB97M-V": 2.6}, "spread_in_decades": 2.7}, {"celsius": 300, "log10_per_second": {"r²SCAN+rVV10": 5.7, "HSE06-D3(BJ)": 5.3, "rev-vdW-DF2": 6.6, "RPBE": null, "ωB97M-V": 4.5}, "spread_in_decades": 2.1}, {"celsius": 400, "log10_per_second": {"r²SCAN+rVV10": 6.8, "HSE06-D3(BJ)": 6.5, "rev-vdW-DF2": 7.6, "RPBE": null, "ωB97M-V": 5.8}, "spread_in_decades": 1.8}]}]}, "states": {"about": "All of these are r²SCAN+rVV10's, unless a key names another method. An atom's number is its place in the cell, and a bonded neighbour is any atom within about 1.3 times the sum of the covalent radii, which at a saddle can be a mere contact. Energies count from the surface before the step, with any arriving gas far away. An imaginary wavenumber is from DFT's curvature along a direction that the optimiser's model gave, so its size is a lower limit. Stiff vibrations are the harmonic ones above 1300 cm⁻¹, of the atoms around the reacting bonds alone. Atoms' moments are Hirshfeld's. A slab's gap and edges are those of the whole thin slab at its k-points, surface states and underside included, so they aren't the material's own. Where a molecule has no bound empty level, its LUMO is a state of its box. The dipole is the whole cell's, and is positive where its positive end is on top.", "in_order": [{"state": "the surface before the step", "is": "a minimum", "lengths_Å": {"O115–H118": 0.99}, "stiff_vibrations_per_cm": [3172], "bonded_neighbours_Å": {"O115": "H118 0.99, Hf108 2.12, Hf92 2.17", "H118": "O115 0.99"}, "bader_charges_e": {"O115": -1.32, "H118": 0.63}, "gap_eV": {"r²SCAN+rVV10": 4.86, "HSE06-D3(BJ)": 5.98}, "band_edges_from_the_vacuum_eV": {"r²SCAN+rVV10": {"highest_filled": -7.01, "lowest_empty": -2.15}, "HSE06-D3(BJ)": {"highest_filled": -7.74, "lowest_empty": -1.76}}, "dipole_e_Å": 0.01}, {"state": "the arriving gas", "is": "a molecule of VC₈H₂₄N₄", "lengths_Å": {"V127–N138": 1.87}, "bonded_neighbours_Å": {"V127": "N138 1.87, N156 1.87, N129 1.87, N147 1.87", "N138": "C137 1.45, C139 1.45, V127 1.87"}, "bader_charges_e": {"V127": 1.9, "N138": -1.17}, "moments_muB": {"molecule": 1.0, "V127": 1.04}, "homo_lumo_gap_eV": {"r²SCAN+rVV10": 2.49, "HSE06-D3(BJ)": 4.2}}, {"state": "the path's start", "is": "a minimum", "energy_eV": -1.48, "lengths_Å": {"H118–N138": 1.79, "V127–O115": 3.28, "O115–H118": 0.99, "V127–N138": 1.89}, "bonded_neighbours_Å": {"O115": "H118 0.99, Hf92 2.08, Hf108 2.15", "H118": "O115 0.99", "V127": "N156 1.85, N129 1.87, N138 1.89, N147 1.99, C148 2.53", "N138": "C137 1.46, C139 1.46, V127 1.89"}, "bader_charges_e": {"O115": -1.32, "H118": 0.6, "V127": 1.88, "N138": -1.17, "sum over the atoms from the gas": 0.13}, "moments_muB": {"cell": 1.0, "V127": 1.04}, "gap_eV": {"r²SCAN+rVV10": 2.15, "HSE06-D3(BJ)": 3.63}, "dipole_e_Å": 1.01, "other_bonds_since_the_reactants": "Hf108–N147 formed"}, {"state": "the saddle", "is": "a saddle", "energy_eV": -1.18, "lengths_Å": {"H118–N138": 1.2, "V127–O115": 2.99, "O115–H118": 1.3, "V127–N138": 2.01}, "angles_deg": {"O115–H118–N138": 168, "V127–N138–H118": 89, "H118–O115–V127": 48, "N138–V127–O115": 56}, "imaginary_wavenumber_per_cm": 537, "bonded_neighbours_Å": {"O115": "Hf92 2.04, Hf108 2.09", "H118": "N138 1.20", "V127": "N156 1.84, N129 1.85, N147 1.95, N138 2.01, C148 2.47", "N138": "H118 1.20, C139 1.47, C137 1.47, V127 2.01"}, "bader_charges_e": {"O115": -1.32, "H118": 0.55, "V127": 1.88, "N138": -1.19}, "moments_muB": {"cell": 1.0, "V127": 1.06}, "gap_eV": {"r²SCAN+rVV10": 2.11, "HSE06-D3(BJ)": 3.61}, "dipole_e_Å": 1.36, "other_bonds_since_the_reactants": "Hf108–N147 formed"}, {"state": "the path's end", "is": "a minimum", "energy_eV": -2.14, "lengths_Å": {"H118–N138": 1.02, "V127–O115": 1.93, "O115–H118": 2.39, "V127–N138": 2.26}, "bonded_neighbours_Å": {"O115": "V127 1.93, Hf92 2.10, Hf108 2.18", "H118": "N138 1.02", "V127": "N156 1.85, N129 1.90, N147 2.07, N138 2.26, O115 1.93", "N138": "H118 1.02, C137 1.47, C139 1.47, V127 2.26"}, "bader_charges_e": {"O115": -1.3, "H118": 0.44, "V127": 1.97, "N138": -1.11}, "moments_muB": {"cell": 1.0, "V127": 1.12}, "gap_eV": {"r²SCAN+rVV10": 1.58, "HSE06-D3(BJ)": 3.28}, "dipole_e_Å": 0.81, "other_bonds_since_the_reactants": "Hf108–N147 formed"}, {"state": "the surface after the step", "is": "a minimum", "lengths_Å": {"V127–O115": 1.79}, "bonded_neighbours_Å": {"O115": "V127 1.79, Hf92 2.09, Hf108 2.21", "V127": "O115 1.79, N129 1.85, N156 1.85, N147 1.95"}, "bader_charges_e": {"O115": -1.25, "V127": 1.94}, "moments_muB": {"cell": 1.0, "V127": 1.01}, "gap_eV": {"r²SCAN+rVV10": 1.85, "HSE06-D3(BJ)": 3.47}, "band_edges_from_the_vacuum_eV": {"r²SCAN+rVV10": {"highest_filled": -4.41, "lowest_empty": -2.56}, "HSE06-D3(BJ)": {"highest_filled": -5.52, "lowest_empty": -2.05}}, "dipole_e_Å": 0.68, "other_bonds_since_the_reactants": "Hf108–N147 formed"}, {"state": "the leaving gas", "is": "a molecule of C₂H₇N", "lengths_Å": {"H118–N138": 1.01}, "bonded_neighbours_Å": {"H118": "N138 1.01", "N138": "H118 1.01, C137 1.45, C139 1.45"}, "bader_charges_e": {"H118": 0.34, "N138": -1.03}, "homo_lumo_gap_eV": {"r²SCAN+rVV10": 5.15, "HSE06-D3(BJ)": 5.61}}]}, "structures": {"about": "Positions in Å of the reacting groups and the atoms that hold them, with the vacuum along +z. The slab is periodic in its plane, so two bonded atoms may be printed a cell apart. The minima and saddles are r²SCAN+rVV10's.", "the path's start": "Hf92 7.74 5.36 14.48; Hf108 4.99 7.17 15.22; O115 6.79 6.33 16.06; H118 6.92 6.05 16.99; V127 5.33 6.08 18.98; C128 4.85 7.75 21.45; N129 5.14 6.50 20.79; C130 5.51 5.47 21.75; H131 5.72 8.14 21.99; H132 4.04 7.61 22.19; H133 4.51 8.51 20.74; H134 5.73 4.53 21.24; H135 4.70 5.29 22.47; H136 6.41 5.76 22.32; C137 7.75 4.38 18.87; N138 7.17 5.71 18.73; C139 8.22 6.70 18.94; H140 7.00 3.59 18.77; H141 8.25 4.27 19.84; H142 8.51 4.22 18.09; H143 9.05 6.52 18.23; H144 7.87 7.71 18.78; H145 8.63 6.62 19.96; C146 3.23 7.56 18.03; N147 4.63 7.32 17.59; C148 5.48 8.43 18.05; H149 2.89 8.54 17.68; H150 2.56 6.80 17.63; H151 3.14 7.55 19.12; H152 4.92 9.37 18.08; H153 6.37 8.56 17.44; H154 5.83 8.28 19.10; C155 4.72 3.38 17.97; N156 4.37 4.50 18.82; C157 3.23 4.18 19.66; H158 5.52 3.66 17.27; H159 3.84 3.02 17.42; H160 5.09 2.53 18.55; H161 2.97 5.03 20.29; H162 3.46 3.33 20.31; H163 2.35 3.91 19.06", "the saddle": "Hf92 7.71 5.40 14.53; Hf108 5.03 7.14 15.22; O115 6.73 6.28 16.09; H118 7.24 6.07 17.26; V127 5.51 6.11 18.81; C128 5.25 7.66 21.36; N129 5.51 6.44 20.63; C130 5.86 5.35 21.54; H131 6.14 8.01 21.89; H132 4.46 7.49 22.11; H133 4.91 8.46 20.70; H134 6.01 4.43 20.99; H135 5.06 5.19 22.28; H136 6.78 5.59 22.09; C137 8.03 4.50 18.58; N138 7.47 5.85 18.42; C139 8.42 6.85 18.93; H140 7.42 3.76 18.06; H141 8.11 4.23 19.63; H142 9.03 4.48 18.14; H143 9.40 6.68 18.47; H144 8.10 7.86 18.65; H145 8.52 6.77 20.01; C146 3.22 7.59 18.09; N147 4.60 7.36 17.62; C148 5.49 8.45 18.03; H149 2.84 8.53 17.66; H150 2.57 6.78 17.78; H151 3.17 7.68 19.19; H152 4.92 9.36 18.27; H153 6.26 8.68 17.29; H154 6.05 8.21 18.96; C155 4.91 3.40 17.88; N156 4.59 4.52 18.74; C157 3.49 4.21 19.63; H158 5.63 3.70 17.11; H159 3.99 2.99 17.42; H160 5.36 2.57 18.44; H161 3.27 5.05 20.29; H162 3.73 3.33 20.25; H163 2.58 3.97 19.06", "the path's end": "Hf92 7.69 5.39 14.52; Hf108 5.00 7.19 15.24; O115 6.74 6.25 16.18; H118 8.65 5.19 17.13; V127 6.41 6.28 18.08; C128 7.48 8.26 20.00; N129 6.84 6.96 19.80; C130 6.95 6.19 21.02; H131 8.47 8.14 20.45; H132 6.89 8.88 20.68; H133 7.60 8.80 19.06; H134 6.56 5.19 20.90; H135 6.40 6.68 21.84; H136 8.00 6.12 21.36; C137 8.61 3.98 18.75; N138 8.45 5.30 18.13; C139 9.51 6.20 18.58; H140 7.94 3.25 18.28; H141 8.37 4.04 19.82; H142 9.64 3.62 18.65; H143 10.50 5.81 18.31; H144 9.37 7.18 18.13; H145 9.47 6.31 19.67; C146 3.53 7.35 18.02; N147 4.89 7.57 17.54; C148 5.24 8.94 17.94; H149 2.84 8.07 17.56; H150 3.18 6.35 17.79; H151 3.46 7.50 19.11; H152 5.24 9.02 19.04; H153 4.49 9.64 17.57; H154 6.22 9.23 17.57; C155 5.39 3.58 18.00; N156 5.37 4.87 18.66; C157 4.37 4.89 19.72; H158 6.10 3.58 17.18; H159 4.38 3.33 17.63; H160 5.67 2.78 18.69; H161 4.37 5.84 20.24; H162 4.58 4.09 20.44; H163 3.37 4.70 19.32"}, "notes_on_the_results": {"doubts": ["Another proposed path, which might be lower, came to nothing in DFT. The path has a hump, at which no saddle was found.", "This path's product lies 1.2 eV above the lowest that was found in r²SCAN+rVV10, so the rise to it is this path's alone, and the step's may be far lower."]}, "run_times": ["search for the step's paths with the learned potential PET-MAD and D3(BJ) (163 atoms): 13,188 s on 16 vCPUs (AMD EPYC).", "first guesses at the step's saddles with the learned potential PET-MAD and D3(BJ) (163 atoms): 651 s on 16 vCPUs (Intel Xeon).", "searches for saddles and their ends with a learned potential, and not DFT, 3 runs (163 atoms): 51 to 511 s each on one shared H100.", "turning groups about their bonds, with no energies: 3 s on 4 vCPUs (Intel Xeon).", "relaxations with a learned potential, and not DFT, 2 runs (153 to 163 atoms): 29 to 54 s each on one shared H100.", "checks of the proposed structures with the learned potential PET-MAD and D3(BJ), 2 runs (163 atoms): 76 to 1,054 s each on 8 vCPUs (AMD EPYC).", "r²SCAN+rVV10 relaxation in our DFT code, with the learned potential PET-MAD choosing the steps, 10 runs (126 to 163 atoms): 46 to 1,119 s each on 16 vCPUs (AMD EPYC, Intel Xeon).", "r²SCAN+rVV10 single point in our DFT code, with a search for lower electronic states, 13 runs (126 to 163 atoms): 105 to 508 s each on 16 vCPUs (AMD EPYC, AMD EPYC 9755, Intel Xeon, Intel Xeon 6975P-C).", "r²SCAN+rVV10 relaxation of a molecule in our DFT code, with the learned potential PET-MAD choosing the steps (37 atoms): 138 s on 16 vCPUs (AMD EPYC).", "r²SCAN+rVV10 single point of a molecule in our DFT code, with a search for lower electronic states (37 atoms): 164 s on 16 vCPUs (Intel Xeon).", "r²SCAN+rVV10 search for saddles and their ends in our DFT code, with the learned potential PET-MAD choosing the steps (163 atoms): 42,873 s on 16 vCPUs (Intel Xeon).", "search for the lowest product with the learned potential PET-MAD and D3(BJ) (163 atoms): 870 s on 16 vCPUs (AMD EPYC).", "r²SCAN+rVV10 relaxation of a molecule in our DFT code, with the learned potential PET-MAD choosing the steps, 2 runs (10 atoms): 29 to 38 s each on 8 vCPUs (AMD EPYC, Intel Xeon).", "r²SCAN+rVV10 single point of a molecule in our DFT code, with a search for lower electronic states, 2 runs (10 atoms): 22 to 37 s each on 8 vCPUs (AMD EPYC, Intel Xeon).", "rev-vdW-DF2 single point in our DFT code, with a search for lower electronic states, 2 runs (126 to 153 atoms): 72 to 158 s each on 16 vCPUs (AMD EPYC).", "RPBE single point in our DFT code, with a search for lower electronic states, 2 runs (126 to 153 atoms): 60 to 261 s each on 16 vCPUs (AMD EPYC, Intel Xeon).", "HSE06-D3(BJ) single point in our DFT code, with a search for lower electronic states (153 atoms): 30 s on one H100.", "ωB97M-V single point in our DFT code, with a search for lower electronic states (153 atoms): 69 s on one H100.", "rev-vdW-DF2 single point of a molecule in our DFT code, with a search for lower electronic states (37 atoms): 41 s on 16 vCPUs (AMD EPYC).", "RPBE single point of a molecule in our DFT code, with a search for lower electronic states (37 atoms): 303 s on 16 vCPUs (Intel Xeon).", "HSE06-D3(BJ) single point of a molecule in our DFT code, with a search for lower electronic states (37 atoms): 13 s on one H100.", "ωB97M-V single point of a molecule in our DFT code, with a search for lower electronic states (37 atoms): 25 s on one H100.", "rev-vdW-DF2 single point of a molecule in our DFT code, with a search for lower electronic states (10 atoms): 16 s on 8 vCPUs (AMD EPYC).", "RPBE single point of a molecule in our DFT code, with a search for lower electronic states (10 atoms): 7 s on 8 vCPUs (AMD EPYC).", "HSE06-D3(BJ) single point of a molecule in our DFT code, with a search for lower electronic states (10 atoms): 19 s on 8 vCPUs (AMD EPYC).", "ωB97M-V single point of a molecule in our DFT code, with a search for lower electronic states (10 atoms): 49 s on 8 vCPUs (AMD EPYC).", "HSE06-D3(BJ) single point in our DFT code, with a search for lower electronic states (126 atoms): 18 s on one H200.", "ωB97M-V single point in our DFT code, with a search for lower electronic states (126 atoms): 56 s on one H200.", "rev-vdW-DF2 single points on 4 structures in our DFT code, with a search for lower electronic states (163 atoms): 1,150 s on 16 vCPUs (Intel Xeon).", "RPBE single points on 4 structures in our DFT code, with a search for lower electronic states (163 atoms): 634 s on 16 vCPUs (Intel Xeon).", "HSE06-D3(BJ) single points on 4 structures in our DFT code, with a search for lower electronic states (163 atoms): 92 s on one H100.", "ωB97M-V single points on 4 structures in our DFT code, with a search for lower electronic states (163 atoms): 244 s on one H100.", "r²SCAN+rVV10 force constants by finite differences in our DFT code, 6 runs (37 to 163 atoms): 403 to 2,648 s each on 16 vCPUs (AMD EPYC, Intel Xeon).", "r²SCAN+rVV10 force constants by finite differences in our DFT code (10 atoms): 170 s on 8 vCPUs (AMD EPYC)."]}